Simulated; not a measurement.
{"formula": "Ca2PtGeSi2", "space_group": "Fmmm", "property": "optical response and colour of a metal", "method": {"name": "r²SCAN", "program": "dft", "known_error": "In our tests on 21 metals, its reflectance near 633 nm missed the measured one by 4 percentage points in the median, but by 19 to 28 in copper, TiN and AuAl₂, and in an earlier test by 38 in VN."}, "notes": ["The spectrum is that of independent particles, without local fields or spin–orbit coupling. The free electrons' damping isn't calculated, but taken as 0.1 eV. The transitions between bands are smeared by 0.1 eV, and their lifetimes, which would smooth peaks and dips, are left out.", "A reflectance is a flat surface's at normal incidence, and the colour is that of its mirror reflection in daylight. They and ε are means over polarisations. The film is free-standing and has that mean ε, and the sunlight is AM1.5G. The sphere is far smaller than the wavelength, and a value for a range is a mean over photon energy. The dip is the lowest clear local minimum from 390 to 750 nm, and its place is only rough.", "The lowest plasmon is taken as the first energy at which ε₁ rises through zero with an ε₂ under 2, or under 5 if that zero is sharp. The strongest peak of energy loss can lie far higher. Over 8 eV ε₁ often grazes zero, so the plasmon can be many eV wide, and another zero could have counted. Its energy hasn't been tested against measurement."], "values": {"unscreened_plasma_energy_of_free_electrons_eV": 3.19, "least_unscreened_plasma_energy_over_polarisations_eV": 2.2, "polarisation_of_plasmon_and_onset": "along c", "lowest_plasmon_eV": 14.59, "interband_onset_eV": null, "reflectance_percent": {"450 nm": 40, "550 nm": 40, "633 nm": 37, "650 nm": 37}, "permittivity_at_633_nm": {"ε1": 8.2, "ε2": 11}, "dip_in_reflectance": {"wavelength_nm": 440, "reflectance_percent": 40}, "interband_ε2": {"0.5 eV": 42, "0.75 eV": 32, "1 eV": 15, "1.25 eV": 8.0, "1.5 eV": 8.4, "2 eV": 11, "3 eV": 12, "5 eV": 5.8}, "colour_CIELAB": {"L*": 70, "a*": -4, "b*": -1, "C*": 4}, "sunlight_absorbed_by_an_opaque_piece_percent": 56, "daylight_through_a_10_nm_film_percent": 32, "width_of_hyperbolic_range_eV": 0.0, "absorption_of_a_small_sphere_in_water_um2_per_um3": {"400 to 700 nm": 12, "700 to 1350 nm": 8.5}, "mean_interband_ε2_from_800_to_2500_nm": 20}, "structure": {"cell": {"a": 8.228, "b": 8.655, "c": 14.285}, "sites": [["Ca", "8f", 0.25, 0.25, 0.25], ["Ca", "8h", 0, 0.2457, 0], ["Pt", "8i", 0, 0, 0.1638], ["Ge", "8i", 0, 0, 0.3353], ["Si", "16n", 0.2457, 0, 0.082]], "relaxed_in": "r²SCAN", "starting_structure": "a calculated one from the Open Quantum Materials Database"}, "ground_state": {"method": "r²SCAN", "program": "dft", "energy_above_hull_meV_per_atom": 9, "magnetic_order": "none"}, "notes_on_the_results": {"notes": ["The free electrons' plasma energy is 3.19 eV (3.5 along a, 2.2 along b and 3.6 along c). The plasmon is given for light polarised along c, where the crystal conducts best. That polarisation's ε₁ first rises through zero at 1.32 eV, but with an ε₂ of 8.3 that is too damped to count as a plasmon. The lowest zero that is sharp, or has little loss, is the plasmon at 14.59 eV.", "Up to 8 eV, the mean ε₂ of the transitions between bands has a local peak of 16 at 2.4 eV. For light polarised along c, the ε₂ of the transitions between bands is already over 1 at 0.3 eV, the lowest energy that is looked at, so no onset is given. A clear window, in which it stays under 1 just above the plasmon, is looked for only where the plasmon lies under 5 eV.", "At 633 nm, by axis, ε is 6.3 + 13i along a, 7.1 + 5.5i along b and 11 + 14i along c. Depending on the polarisation, it reflects 41% along a, 27% along b and 43% along c, a contrast of 16 points.", "Between 0.5 and 5 eV, a small sphere of it in water absorbs with its most prominent peak at 1.29 eV, where its cross-section for each volume is 11 μm² per μm³ and ε is −1.1 + 8.5i for the polarisation that absorbs most. By 5 eV that cross-section has risen further, to 78. The sphere's plasmon needs ε₁ near −3.5 and a small ε₂.", "From 3.47 eV to 7.07 eV, ε₁ is negative for one polarisation and positive for another, and that is the widest of several such stretches. But to count as hyperbolic it has to be larger in size than ε₂ in both, and no such range is 0.05 eV wide. Within that stretch it comes nearest at 4.02 eV, where ε is −4.4 + 12i along a, 3.8 + 8.3i along b and −6.0 + 13i along c."]}, "run_times": {"this_property": ["r²SCAN single point with independent-particle optics (12 atoms, 243 k-points, 164 bands, k·p interpolation between the k-points): 2.9 min on 4 vCPUs (AMD EPYC)."]}}